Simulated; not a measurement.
{"formula": "SmTe", "space_group": "Fm-3m", "property": "sound speeds, the Debye temperature, and rough estimates of the thermal conductivity", "method": {"name": "Christoffel's equation for sound, starting from the crystal as relaxed in BLYP", "program": "dft", "in_general": "The elastic constants, from strained cells in the ground state's own method, give the speeds and the Debye temperature. Cahill's model gives the conductivity of a glass, and Slack's formula a rough one for the crystal, with no scattering calculated and the anharmonicity guessed from Poisson's ratio. In our test on 51 measured crystals, with r²SCAN's elastic constants, Slack's was typically off by a factor of 2.6, either way. The ground state's own program gives the stresses. Our own scripts fit the elastic constants to them, and apply the published formulas.", "caveats": ["The ground state's runs didn't search the filling of the open d or f shell, so a state of lower energy, perhaps with a gap, may have been missed.", "Its ground states have the 4f electrons of Sm in the valence, without multiplets, so a moment is a spin moment alone. The real Sm²⁺ ion has no moment in its ground state, since its orbital moment cancels its spin. So the magnetic order here isn't real, though in our tests with r²SCAN+U it moved the gap by 0.5 eV."]}, "structure": {"cell": {"a": 6.679}, "sites": [["Sm", "4a", 0, 0, 0], ["Te", "4b", 0.5, 0.5, 0.5]], "relaxed_in": "BLYP", "starting_structure": "a measured one from the Crystallography Open Database"}, "values": {"longitudinal_sound_speed_of_a_polycrystal_in_km/s": null, "shear_sound_speed_of_a_polycrystal_in_km/s": null, "Debye_mean_of_the_sound_speeds_in_km/s": null, "highest_sound_speed_in_any_direction_in_km/s": null, "lowest_sound_speed_in_any_direction_in_km/s": null, "acoustic_impedance_of_a_polycrystal_in_MRayl": null, "Debye_temperature_from_the_elastic_constants_in_K": null, "least_lattice_thermal_conductivity_at_300_K_by_Cahill's_model_in_W/(m_K)": null, "lattice_thermal_conductivity_at_300_K_by_Slack's_formula_in_W/(m_K)": null}, "notes_on_the_results": {"notes": ["Sound, from the elastic constants by the DFT code's BLYP: not settled. The energy jumps in a strained cell, as it does where the electrons end in another state, so the stresses give no reliable elastic constants."]}, "run_times": {"this_calculation": ["BLYP relaxation in a fixed cell for the elastic constants, 2 runs (2 atoms, 17×17×17 k-mesh, spin-polarised, 1 step): 31 to 35 s each on 16 vCPUs (AMD EPYC).", "BLYP relaxation in a fixed cell for the elastic constants (2 atoms, 17×17×17 k-mesh, spin-polarised, 1 step): 18 s on 4 vCPUs (AMD EPYC).", "Together these used 19 vCPU-minutes."]}}